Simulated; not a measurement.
{"material": "amorphous SiO₂/largely crystalline HfO₂ with an oxide layer of 75% Tc and 25% B", "family": "dipole layers between amorphous silica and largely crystalline hafnia", "design": {"dopant": "B", "codopant": "Tc", "share": 75}, "added_cations_1e14_per_cm2": {"B": 1.81, "Tc": 5.44}, "method": "Learned potentials made this structure. NEP89 quenched the two films, and PET-MAD relaxed them, and then, with every mass set to 25 u, melted the middle of the stack at 5000 K, held it at 3200 K for 4.5 ps, cooled it to 1400 K in 9 ps and then to 100 K, and relaxed it. r²SCAN at 500 eV (PAW, Γ point, dipole correction) then relaxed it for up to 12 steps, towards 0.12 eV/Å. Atoms tagged 0 stayed where the potentials put them, and those tagged 2 moved as one body. The undoped stacks' and crystalline oxides' values were calculated beforehand in the DFT code, with the same PAW files. A threshold shift is the vacuum step of a blank, which is the same stack with a layer of HfO₂, less this stack's. In trials with Tc alone, no chain of bonds joined the silica to the hafnia in 8 of 11 cells. The shift of such a cell is that of two separate faces with the oxide between them, and not of a bonded gate stack.", "check_against_measurements": "This method missed its check: for six elements, differences between mean shifts were 0.32 V off, where 0.25 was allowed and predicting no change gives 0.44. That supports a large change's direction, and not its size. The other quantities are unchecked. No measured shift was compared for B. No measured shift was compared for Tc.", "limits": "There is no silicon channel, gate metal or fixed charge, and the layer was put at the interface by hand. The potentials have no explicit long-range electrostatics. PET-MAD's energies favour large dipoles more than r²SCAN's do, so it probably exaggerates differences between layers. The slab's free faces can set its gap. The melt's height is fixed by an assumed volume for each oxide, which the added thickness mostly repeats.", "note": "This is one small glass. Its step scatters from glass to glass by 0.6 to 1.2 V, depending on the layer, so only the mean of many is a prediction. A state's shares are as the DFT code divides it among the atoms, and another division would give other shares.", "zero_of_the_shifts": "The blank only adds HfO₂ to HfO₂, which should shift nothing, yet its vacuum step lies 0.26 ± 0.05 V from that of the stack with no layer, for an unknown cause. So the zero of these shifts is unsure by about that much, and those from the blank were mostly more negative than the measured ones.", "left_out_of_the_mean_because": "the gap was under 0.2 eV", "r2SCAN": {"vacuum_step_hafnia_less_silica_eV": -0.194, "slab_gap_eV": 0.15, "highest_filled_state_shares": {"O": 0.95, "Si": 0.0, "Hf": 0.05, "Tc": 0.01, "B": 0.0}, "lowest_empty_state_shares": {"O": 0.48, "Si": 0.01, "Hf": 0.0, "Tc": 0.5, "B": 0.01}, "threshold_shift_V": -0.833, "largest_force_left_eV_per_angstrom": 2.089, "dopants": {"B": {"effective_coordination_number": 2.91, "oxygen_bond_angstrom": 1.37, "share_of_its_oxygens_on_Si": 0.5, "share_of_its_oxygens_on_Hf": 0.33}, "Tc": {"effective_coordination_number": 3.97, "oxygen_bond_angstrom": 1.739, "share_of_its_oxygens_on_Si": 0.11, "share_of_its_oxygens_on_Hf": 0.37}}, "Si_O_Si_bridges": 45, "oxygens_on_one_Si": 6, "O_O_bonds": 0}, "structure_from_the_learned_potentials": {"cell_angstrom": [10.5, 10.5, 31.0], "elements": "O Si O Si O O O O O O Si O Si O O O O Si O Si O O O Si O O Si O O O O Si Si Si O O Si O Si O O O O O O O Si Si Si O Si O Si Si O Si O O O O Si O Si Si O O O O O O Si O O Hf O O O O O O O Hf O O Hf O O Hf Hf Hf Hf O O O O O Hf O O O O O Hf O Hf Hf Hf O Hf O Hf Hf O O O Hf O Hf Hf O O O O Hf O O O O O O Hf O O Hf O O Hf O O Hf Hf O O O O O O O Tc O O O O O O O O O O O O Tc O O O O Tc B Tc O B Tc O O O Tc", "tags": "10001100010110110101101110011001111100011100111000100111100001000000010011211212221112221112221121211221212112211211211221221222211222112112221111111111111111111111111111111111", "positions_angstrom": [[1.145, 2.934, 10.176], [8.499, 0.38, 6.255], [6.005, 5.307, 7.847], [9.253, 5.872, 6.79], [7.113, 2.102, 11.825], [6.969, 3.77, 9.763], [2.183, 1.842, 8.036], [8.112, 10.235, 7.698], [0.698, 2.908, 6.115], [6.252, 8.98, 9.088], [9.8, 2.844, 6.962], [9.865, 6.036, 10.579], [0.978, 1.755, 9.105], [5.594, 0.103, 7.229], [2.955, 3.591, 11.89], [9.0, 0.545, 10.759], [1.512, 9.627, 7.704], [6.524, 8.494, 10.596], [10.091, 1.973, 8.299], [9.163, 7.228, 9.693], [4.364, 4.037, 9.592], [7.318, 10.379, 5.243], [6.682, 1.005, 9.552], [4.072, 4.484, 11.135], [6.877, 9.806, 11.525], [7.854, 5.862, 5.958], [1.434, 7.113, 5.941], [0.375, 9.925, 12.195], [2.897, 8.216, 9.662], [1.994, 0.681, 5.675], [9.397, 4.352, 7.329], [3.096, 9.065, 13.654], [10.281, 10.057, 10.687], [1.427, 3.075, 11.756], [9.708, 6.215, 13.302], [5.178, 7.83, 11.138], [5.011, 2.874, 6.04], [5.503, 6.865, 5.74], [4.252, 7.87, 5.748], [7.717, 7.408, 10.446], [2.878, 8.249, 12.283], [0.93, 0.347, 9.878], [9.069, 6.907, 8.053], [4.816, 9.271, 5.032], [9.968, 8.626, 9.982], [3.434, 5.973, 11.08], [6.942, 3.678, 11.394], [2.5, 8.381, 8.096], [2.096, 2.129, 6.431], [8.59, 2.023, 6.233], [3.589, 7.572, 10.994], [5.71, 4.23, 5.459], [5.738, 3.947, 8.723], [9.65, 5.219, 11.977], [8.203, 4.49, 11.991], [7.422, 0.758, 10.983], [0.346, 4.167, 12.267], [1.685, 7.072, 7.56], [0.053, 6.23, 5.822], [9.991, 10.393, 5.949], [1.025, 9.971, 6.174], [5.525, 4.328, 11.88], [6.66, 10.376, 8.41], [6.28, 5.552, 6.246], [3.852, 8.416, 7.214], [5.303, 1.534, 5.158], [3.381, 3.003, 6.006], [5.571, 2.79, 7.585], [1.128, 8.597, 5.346], [1.242, 1.661, 12.516], [5.718, 0.02, 5.605], [2.946, 6.941, 5.255], [5.968, 2.895, 20.912], [7.597, 5.91, 17.584], [6.385, 9.156, 24.148], [5.591, 5.684, 16.873], [4.847, 5.274, 22.31], [6.383, 3.909, 24.15], [4.895, 8.166, 21.437], [8.136, 3.583, 25.961], [8.135, 8.835, 25.961], [4.633, 5.024, 24.443], [4.737, 8.708, 18.748], [1.151, 10.402, 22.374], [6.347, 6.694, 21.888], [9.884, 9.158, 24.145], [1.142, 1.141, 25.908], [8.134, 10.272, 24.435], [1.137, 10.112, 19.204], [1.166, 3.748, 20.709], [0.717, 6.692, 18.377], [9.887, 1.183, 23.954], [4.636, 1.141, 25.908], [2.882, 3.91, 24.15], [6.359, 5.546, 20.248], [3.576, 6.347, 20.236], [4.636, 10.271, 24.436], [0.913, 2.472, 22.295], [1.132, 3.581, 25.968], [7.744, 4.189, 18.485], [10.209, 7.025, 20.121], [6.384, 6.434, 23.958], [2.884, 7.687, 25.54], [9.64, 5.94, 17.367], [2.884, 2.434, 25.535], [4.581, 4.357, 20.523], [9.885, 2.437, 25.536], [8.358, 2.136, 21.132], [9.995, 1.06, 21.816], [1.13, 8.834, 25.962], [1.134, 5.022, 24.443], [9.774, 6.067, 21.831], [1.55, 0.155, 17.296], [2.887, 1.187, 23.948], [5.604, 8.085, 15.854], [2.664, 1.145, 21.784], [4.63, 3.581, 25.964], [8.809, 8.532, 19.762], [6.56, 1.064, 21.78], [9.888, 3.906, 24.149], [8.127, 1.144, 25.905], [8.164, 7.614, 21.508], [1.14, 6.394, 25.912], [1.133, 10.274, 24.435], [1.05, 5.194, 22.209], [2.889, 6.437, 23.956], [2.883, 9.162, 24.153], [9.884, 6.433, 23.958], [8.136, 6.393, 25.914], [2.153, 7.854, 21.855], [7.759, 3.931, 20.42], [6.383, 1.184, 23.949], [4.636, 8.831, 25.961], [6.385, 7.685, 25.54], [6.597, 10.186, 17.281], [7.973, 5.145, 22.29], [9.885, 7.689, 25.537], [9.713, 4.419, 20.582], [4.784, 0.978, 18.859], [6.382, 2.436, 25.533], [8.136, 5.023, 24.441], [4.635, 6.391, 25.918], [8.158, 0.005, 22.406], [2.145, 8.135, 19.081], [6.896, 10.128, 20.115], [0.59, 6.961, 15.658], [9.373, 0.916, 17.491], [10.314, 8.682, 18.313], [3.257, 8.012, 20.632], [4.598, 9.713, 13.68], [4.418, 1.004, 15.966], [2.852, 10.014, 20.416], [3.375, 6.124, 16.979], [2.074, 10.312, 13.755], [10.22, 4.378, 15.225], [0.323, 1.763, 15.291], [3.133, 3.075, 21.012], [3.027, 8.042, 14.935], [10.03, 9.656, 15.427], [4.337, 4.445, 18.515], [4.672, 2.1, 13.484], [5.144, 0.821, 14.46], [9.899, 10.126, 20.336], [4.647, 0.491, 22.193], [1.458, 5.069, 19.177], [6.815, 0.839, 14.615], [5.738, 10.103, 18.713], [4.424, 5.328, 17.552], [4.413, 6.946, 15.585], [4.729, 5.982, 14.261], [1.201, 0.326, 12.819], [9.79, 5.981, 15.15], [1.089, 1.541, 20.058], [8.058, 6.22, 15.51], [7.536, 7.594, 18.56], [0.04, 0.48, 16.339]]}, "structure_after_r2SCAN": {"cell_angstrom": [10.5, 10.5, 31.0], "elements": "O Si O Si O O O O O O Si O Si O O O O Si O Si O O O Si O O Si O O O O Si Si Si O O Si O Si O O O O O O O Si Si Si O Si O Si Si O Si O O O O Si O Si Si O O O O O O Si O O Hf O O O O O O O Hf O O Hf O O Hf Hf Hf Hf O O O O O Hf O O O O O Hf O Hf Hf Hf O Hf O Hf Hf O O O Hf O Hf Hf O O O O Hf O O O O O O Hf O O Hf O O Hf O O Hf Hf O O O O O O O Tc O O O O O O O O O O O O Tc O O O O Tc B Tc O B Tc O O O Tc", "tags": "10001100010110110101101110011001111100011100111000100111100001000000010011211212221112221112221121211221212112211211211221221222211222112112221111111111111111111111111111111111", "positions_angstrom": [[1.163, 2.913, 10.172], [8.499, 0.38, 6.255], [6.005, 5.307, 7.847], [9.253, 5.872, 6.79], [7.087, 2.088, 11.822], [6.971, 3.749, 9.744], [2.183, 1.842, 8.036], [8.112, 10.235, 7.698], [0.698, 2.908, 6.115], [6.252, 8.98, 9.088], [9.8, 2.844, 6.962], [9.864, 6.033, 10.543], [0.978, 1.744, 9.102], [5.594, 0.103, 7.229], [2.962, 3.588, 11.884], [8.977, 0.545, 10.725], [1.512, 9.627, 7.704], [6.515, 8.492, 10.597], [10.091, 1.973, 8.299], [9.153, 7.234, 9.688], [4.367, 4.027, 9.588], [7.318, 10.379, 5.243], [6.662, 1.003, 9.549], [4.069, 4.481, 11.127], [6.86, 9.804, 11.526], [7.854, 5.862, 5.958], [1.434, 7.113, 5.941], [0.328, 9.945, 12.187], [2.895, 8.23, 9.664], [1.994, 0.681, 5.675], [9.397, 4.352, 7.329], [2.994, 9.043, 13.682], [10.259, 10.061, 10.676], [1.437, 3.064, 11.75], [9.618, 6.127, 13.282], [5.167, 7.833, 11.143], [5.011, 2.874, 6.04], [5.503, 6.865, 5.74], [4.252, 7.87, 5.748], [7.709, 7.406, 10.442], [2.874, 8.243, 12.291], [0.918, 0.337, 9.87], [9.069, 6.907, 8.053], [4.816, 9.271, 5.032], [9.957, 8.628, 9.97], [3.431, 5.972, 11.04], [6.931, 3.652, 11.373], [2.5, 8.381, 8.096], [2.096, 2.129, 6.431], [8.59, 2.023, 6.233], [3.581, 7.572, 10.993], [5.71, 4.23, 5.459], [5.738, 3.947, 8.723], [9.643, 5.189, 11.919], [8.215, 4.441, 11.927], [7.404, 0.75, 10.978], [0.371, 4.185, 12.22], [1.685, 7.072, 7.56], [0.053, 6.23, 5.822], [9.991, 10.393, 5.949], [1.025, 9.971, 6.174], [5.528, 4.33, 11.868], [6.66, 10.376, 8.41], [6.28, 5.552, 6.246], [3.852, 8.416, 7.214], [5.303, 1.534, 5.158], [3.381, 3.003, 6.006], [5.571, 2.79, 7.585], [1.128, 8.597, 5.346], [1.229, 1.678, 12.55], [5.718, 0.02, 5.605], [2.946, 6.941, 5.255], [5.477, 2.425, 20.465], [7.054, 5.43, 17.153], [5.89, 8.675, 23.676], [5.069, 5.148, 16.414], [4.345, 4.812, 21.828], [5.887, 3.428, 23.677], [4.428, 7.706, 21.039], [7.64, 3.102, 25.488], [7.64, 8.353, 25.489], [4.138, 4.542, 23.971], [4.23, 8.153, 18.331], [0.661, 9.924, 21.887], [5.882, 6.194, 21.427], [9.388, 8.676, 23.672], [0.646, 0.66, 25.436], [7.638, 9.791, 23.963], [0.619, 9.626, 18.748], [0.659, 3.25, 20.224], [0.347, 6.267, 17.968], [9.392, 0.701, 23.482], [4.14, 0.66, 25.435], [2.386, 3.429, 23.678], [5.858, 5.064, 19.751], [3.093, 5.937, 19.696], [4.14, 9.79, 23.964], [0.405, 1.987, 21.813], [0.637, 3.1, 25.496], [7.29, 3.714, 18.012], [9.754, 6.6, 19.695], [5.889, 5.952, 23.486], [2.388, 7.206, 25.067], [9.13, 5.541, 17.016], [2.388, 1.953, 25.063], [4.093, 3.848, 20.084], [9.389, 1.955, 25.064], [7.86, 1.641, 20.633], [9.484, 0.569, 21.364], [0.634, 8.353, 25.49], [0.639, 4.54, 23.97], [9.307, 5.593, 21.356], [0.749, -0.319, 16.785], [2.391, 0.706, 23.475], [5.43, 7.317, 15.282], [2.176, 0.676, 21.332], [4.135, 3.1, 25.491], [8.316, 8.054, 19.305], [6.06, 0.59, 21.324], [9.392, 3.425, 23.677], [7.632, 0.663, 25.433], [7.668, 7.131, 21.046], [0.645, 5.912, 25.439], [0.638, 9.792, 23.962], [0.56, 4.702, 21.724], [2.393, 5.956, 23.483], [2.387, 8.68, 23.681], [9.388, 5.952, 23.486], [7.641, 5.912, 25.441], [1.7, 7.384, 21.394], [7.281, 3.45, 19.96], [5.887, 0.702, 23.477], [4.14, 8.349, 25.489], [5.89, 7.204, 25.068], [5.854, 9.585, 16.65], [7.471, 4.665, 21.801], [9.389, 7.208, 25.065], [9.222, 3.96, 20.099], [4.269, 0.426, 18.416], [5.887, 1.954, 25.061], [7.641, 4.542, 23.968], [4.139, 5.909, 25.445], [7.646, -0.482, 21.92], [1.647, 7.72, 18.601], [6.436, 9.656, 19.534], [0.438, 6.259, 15.694], [8.473, 0.139, 16.822], [9.782, 8.234, 17.845], [2.825, 7.58, 20.195], [4.497, 9.624, 13.903], [4.395, 1.475, 15.847], [2.392, 9.518, 19.956], [2.928, 5.728, 16.689], [1.991, 10.285, 13.781], [9.861, 3.894, 14.896], [-0.542, 0.773, 14.608], [2.632, 2.596, 20.567], [2.795, 7.958, 14.924], [9.339, 8.686, 15.059], [3.843, 3.883, 18.06], [4.613, 1.785, 13.127], [5.104, 0.803, 14.438], [9.412, 9.652, 19.876], [4.162, 0.021, 21.706], [0.986, 4.578, 18.697], [6.775, 0.87, 14.532], [5.214, 9.558, 18.206], [3.924, 4.817, 17.163], [3.938, 6.53, 15.289], [3.827, 5.585, 13.903], [1.12, 0.346, 12.855], [9.488, 5.491, 15.047], [0.622, 1.061, 19.567], [7.7, 5.586, 15.141], [7.022, 7.137, 18.095], [-0.778, -0.372, 15.82]]}, "run_times": ["melt and quench of 2 cells with the learned potential PET-MAD, 64 runs (176 atoms): 3,810 to 7,221 s each on 4 vCPUs (AMD EPYC).", "r²SCAN relaxation, 127 runs (176 atoms): 197 to 989 s each on 16 vCPUs (AMD EPYC, Intel Xeon).", "HSE06 single point, 3 runs (176 atoms): 1,290 to 1,454 s each on 16 vCPUs (AMD EPYC, Intel Xeon)."]}